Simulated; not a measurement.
{"formula": "SbPOF8", "space_group": "P2_1/c", "property": "relaxed structure and formation energy", "method": {"name": "r²SCAN+rVV10", "program": "dft", "known_error": "On crystals of molecules or chains in our tests, it missed measured formation enthalpies by 0.07 eV per atom and volumes by 3% on average; but in 131 F-rich crystals, r²SCAN+rVV10, mostly without a U, made every volume smaller than the measured one, by 6% on average. Its competing phases and elements may have used any of our builds. Put on one zero, their energies agreed within 0.13 meV per atom in nine of ten, but about one magnetic run in fifty ended in another state."}, "notes": ["The values with spin–orbit coupling rest on a further run, with no atom moved. All the others leave it out.", "The hull is built from a list of measured and predicted phases of these elements, in the same method. Most of those were relaxed by a learned potential and then loosely by DFT, which in a few left the potential's cell as it was.", "The cohesive energy is relative to free atoms, and not to free molecules.", "A label such as F1 counts that element's sites, in the structure's order.", "In a crystal of molecules, the gap in r²SCAN+rVV10 was typically 35 to 45% narrower than by G₀W₀ in our tests."], "caution": "Some of these results are doubtful; see the notes after them.", "values": {"formation_energy_eV_per_atom": -2.584, "energy_above_hull_meV_per_atom": 0, "cohesive_energy_eV_per_atom": 4.06, "band_gap_eV": 5.95, "gap_is_direct": false, "least_direct_gap_eV": 6.07, "density_g_per_cm3": 3.44, "volume_Å3_per_atom": 14.07, "magnetic_order": "none", "formation_energy_with_spin_orbit_eV_per_atom": -2.579, "band_gap_with_spin_orbit_eV": 5.95, "least_direct_gap_with_spin_orbit_eV": 6.08, "dimensions_of_bonding": 0, "is_polar": false, "nearest_neighbours_Å": {"P–O": 1.47, "P–F": 1.5, "Sb–F": 1.87}, "neighbours": {"Sb": "5 F (2 at 1.87 and 3 at 1.88 Å) and 1 O at 2.07 Å [SbF₅O octahedron, angles 84 to 96°]", "P": "1 O at 1.47 Å and 3 F at 1.50 Å", "O": "1 P at 1.47 Å and 1 Sb at 2.07 Å (P–O–Sb 160°)", "F1, F2, F3, F4 and F5": "1 Sb at 1.87 to 1.88 Å", "F6, F7 and F8": "1 P at 1.50 Å"}, "lowest_mixture_of_other_formulas": [{"formula": "SbPO2F6", "space_group": "P-1", "share_of_atoms": 0.455, "formation_energy_eV_per_atom": -2.507, "structure_is_from": "the Materials Project"}, {"formula": "PF5", "space_group": "P6_3/mmc", "share_of_atoms": 0.273, "formation_energy_eV_per_atom": -2.827, "structure_is_from": "the Materials Project"}, {"formula": "SbF5", "space_group": "I4/m", "share_of_atoms": 0.273, "formation_energy_eV_per_atom": -2.438, "structure_is_by_analogy": true}], "energy_above_that_mixture_meV_per_atom": -8}, "structure": {"cell": {"a": 5.049, "b": 16.835, "c": 7.328, "beta": 96.53}, "sites": [["Sb", "4e", 0.0141, 0.114, 0.2844], ["P", "4e", 0.3998, 0.6328, 0.627], ["O", "4e", 0.1835, 0.6317, 0.4757], ["F", "4e", 0.1109, 0.7158, 0.1617], ["F", "4e", 0.1224, 0.0152, 0.1984], ["F", "4e", 0.1983, 0.1043, 0.5199], ["F", "4e", 0.295, 0.5662, 0.1501], ["F", "4e", 0.3021, 0.161, 0.1836], ["F", "4e", 0.2947, 0.632, 0.8105], ["F", "4e", 0.4108, 0.0639, 0.8739], ["F", "4e", 0.4241, 0.205, 0.8654]], "relaxed_in": "r²SCAN+rVV10", "before_relaxation": {"source": "a measured one from the Crystallography Open Database", "space_group": "P2_1/c", "cell": {"a": 5.469, "b": 17.038, "c": 7.494, "beta": 99.73}, "sites": [["Sb", "4e", 0.0325, 0.1225, 0.2596], ["P", "4e", 0.3755, 0.6305, 0.6444], ["O", "4e", 0.1751, 0.6268, 0.4941], ["F", "4e", 0.0831, 0.7229, 0.2101], ["F", "4e", 0.1285, 0.0233, 0.1988], ["F", "4e", 0.2201, 0.1216, 0.4888], ["F", "4e", 0.2459, 0.5798, 0.1688], ["F", "4e", 0.2837, 0.1637, 0.1511], ["F", "4e", 0.287, 0.6269, 0.8196], ["F", "4e", 0.4416, 0.0665, 0.8517], ["F", "4e", 0.4768, 0.2035, 0.8472]]}}, "measured": ["Measured at an unlisted temperature: a = 5.469 Å, b = 17.038 Å, c = 7.494 Å and β = 99.73° (Lork et al., Solid State Sciences 4, 1403, 2002; COD 1534716). The relaxed volume is 10.1% smaller. In the measured cell, the relaxed fractional coordinates put the farthest atom 0.43 Å from its measured place. One P atom's nearest O in the measured crystal lies at 1.43 Å, and in the relaxed one those two lie 1.47 Å apart. Either the calculation or the measurement may be at fault, since published coordinates are often much less sure than the cell."], "notes_on_the_results": {"notes": ["DFT reaches this structure both by itself and after a learned potential has taken the relaxation's first steps. No distortion of lower symmetry was looked for, except any that an order of spins or orbitals brings, so the crystal may be unstable against one.", "The crystal's relaxation moved far from the starting structure.", "Its volume ends 10% smaller and its cell's a ends 8% shorter than in the measured structure from which it began. The calculation leaves out thermal and zero-point expansion.", "Through its 1 O and 5 F, Sb shares a corner with 1 P. Through its 1 O and 3 F, P shares a corner with 1 Sb.", "The strongest bonds, judged by their lengths, form separate SbPOF₈ groups, and the shortest contact between those is F–F at 2.59 Å.", "The formation energy is relative to rhombohedral Sb, black P (measured enthalpies usually start from red P or else from white P, which lies higher), O₂ molecules and F₂ molecules.", "Learned potentials relaxed some other structures of this formula and put them higher, and DFT didn't calculate them, so one may still be lower.", "The relaxed crystal is itself among the listed phases, one from the Materials Project, and the Materials Project or the COD lists a sample in its space group.", "No moments survive from a start with parallel spins.", "The band gap is indirect, from the zone-boundary point k = (0.5, 0, 0) to Γ. The least direct gap lies at Γ. Here k is in the reciprocal axes of the conventional cell."]}, "run_times": {"relaxation_and_ground_state": ["The learned potential PET-MAD, first guess at the structure, which DFT may not use (44 atoms): 27 s on 4 vCPUs (AMD EPYC).", "r²SCAN+rVV10 single point, 2 runs (44 atoms): 38 s (18 k-points, spin-polarised) and 38 s (12 k-points) on 4 vCPUs.", "r²SCAN+rVV10 single point (44 atoms, 18 k-points, spin-polarised): 4 s on one H100 GPU.", "r²SCAN+rVV10 relaxation, 2 runs (44 atoms): 12 s (10 k-points, 7 steps) and 35 s (18 k-points, 9 steps) on 16 vCPUs (AMD EPYC).", "r²SCAN+rVV10 relaxation (44 atoms, 12 k-points, 4 steps): 45 s on 4 vCPUs (Intel Xeon 6975P-C).", "r²SCAN+rVV10 relaxation (44 atoms, 72 k-points, 2 steps): 4 s on one H100 GPU.", "r²SCAN+rVV10 single point with band energies (44 atoms, 16 k-points, bands at 52 k-points): 33 s on 16 vCPUs (AMD EPYC).", "r²SCAN+rVV10 single point with band energies (44 atoms, 16 k-points, bands at 10 k-points): 25 s on 4 vCPUs (AMD EPYC 9R45).", "r²SCAN+rVV10+SOC single point with band energies (44 atoms, 12 k-points, bands at 13 k-points): 24 s on 16 vCPUs (AMD EPYC).", "Together these used 39 vCPU-minutes and 7 s of an H100."]}}